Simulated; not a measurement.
{"formula": "Ga2SbS4", "space_group": "I4/m", "property": "relaxed structure and formation energy", "method": {"name": "r²SCAN+rVV10", "program": "dft"}, "notes": ["A learned potential took the relaxation's first steps, and DFT finished it. No distortion of lower symmetry was looked for, except any that an order of spins or orbitals brings, so the crystal may be unstable against one.", "The values with spin–orbit coupling rest on a further run, with no atom moved and the spins started along c. All the others leave it out.", "The hull is built from a list of measured and predicted phases of these elements, in the same method. Most of those were relaxed by a learned potential and then loosely by DFT, which in a few left the potential's cell as it was.", "Its gap is called direct or indirect in the zone of the magnetic cell, which is 4 times as large as the crystal's primitive cell and folds its bands.", "Where the moments lie on non-metals, the gap in r²SCAN+rVV10 can be far narrower than a hybrid functional's.", "r²SCAN+rVV10 can choose the wrong magnetic order, or give one to a crystal that really has none."], "structure": {"cell": {"a": 7.343, "c": 6.064}, "sites": [["Ga", "4d", 0, 0.5, 0.25], ["Sb", "2a", 0, 0, 0], ["S", "8h", 0.1689, 0.3378, 0]], "relaxed_in": "r²SCAN+rVV10", "before_relaxation": {"source": "a calculated one from the Alexandria database", "space_group": "I4/m", "cell": {"a": 7.604, "c": 6.16}, "sites": [["Ga", "4d", 0, 0.5, 0.25], ["Sb", "2a", 0, 0, 0], ["S", "8h", 0.1543, 0.3326, 0]]}}, "values": {"formation_energy_eV_per_atom": -0.556, "energy_above_hull_meV_per_atom": 103, "cohesive_energy_eV_per_atom": 3.58, "band_gap_eV": 1.26, "gap_is_direct": true, "least_direct_gap_eV": 1.26, "density_g_per_cm3": 3.96, "volume_Å3_per_atom": 23.36, "magnetic_order": "antiferromagnetic", "kind_of_order_is_decided_in_this_method": true, "net_moment_μB_per_formula_unit": 0.0, "formation_energy_with_spin_orbit_eV_per_atom": -0.553, "band_gap_with_spin_orbit_eV": 1.22, "dimensions_of_bonding": 3, "is_polar": false, "nearest_neighbours_Å": {"Ga–S": 2.29, "Sb–S": 2.77}, "neighbours": {"Ga": "4 S at 2.29 Å [GaS₄ tetrahedron, angles 97 to 116°]", "Sb": "4 S at 2.77 Å [SbS₄ square]", "S": "2 Ga at 2.29 Å (83° apart) and 1 Sb at 2.77 Å"}, "shortest_distances_of_other_pairs_Å": {"Ga–Ga": 3.03, "Ga–Sb": 3.97}, "lowest_mixture_of_other_formulas": [{"formula": "Ga2S3", "space_group": "Cc", "share_of_atoms": 0.714, "formation_energy_eV_per_atom": -0.816, "structure_is_from": "the Materials Project"}, {"formula": "Sb2S3", "space_group": "Pnma", "share_of_atoms": 0.238, "formation_energy_eV_per_atom": -0.319, "structure_is_from": "the Materials Project"}, {"formula": "Sb", "share_of_atoms": 0.048}], "energy_above_that_mixture_meV_per_atom": 103}, "notes_on_the_results": {"notes": ["Through its 4 S, Ga shares edges with 2 Ga, and corners with 4 Sb. Through its 4 S, Sb shares corners with 8 Ga.", "The formation energy is relative to α-Ga, rhombohedral Sb and orthorhombic S₈.", "Another structure of this formula, one built by analogy with a form of BiGa₂S₄, in space group P4/nnc, lies 103 meV per atom below the crystal. That structure has a formation energy of −0.659 eV per atom and 23.3 Å³ per atom, and is listed with 28 atoms in its primitive cell. On its own mesh of k-points, that structure's gap is 2.6 eV in r²SCAN+rVV10."], "on_the_method": {"known_error": "On compounds with a large volume per atom in our tests, it missed measured formation enthalpies by 0.06 eV per atom and volumes by 1.7% on average. Its competing phases and elements may have used any of our builds. Put on one zero, their energies agreed within 0.13 meV per atom in nine of ten, but about one magnetic run in fifty ended in another state."}}, "run_times": {"relaxation_and_ground_state": ["The learned potential PET-MAD, first guess at the structure, which DFT may not use (7 atoms): 18 s on 4 vCPUs (AMD EPYC).", "r²SCAN+rVV10 single point, 7 runs: from 7 s (7 atoms, 4×4×4 k-mesh, light settings) to 18 s (7 atoms, 6×6×6 k-mesh, spin-polarised) on 4 vCPUs, summing to 85 s.", "r²SCAN+rVV10 single point, 5 runs (spin-polarised): from 6 s (14 atoms, 32 k-points, light settings) to 13 s (28 atoms, 64 k-points) on 16 vCPUs, summing to 47 s.", "r²SCAN+rVV10 relaxation (7 atoms, 108 k-points, spin-polarised, 6 steps): 5 s on 16 vCPUs (AMD EPYC).", "r²SCAN+rVV10 single point with band energies, 3 runs (28 atoms, spin-polarised): from 11 s (8 k-points, bands at 12 k-points) to 28 s (64 k-points, bands at 29 k-points) on 16 vCPUs (AMD EPYC), summing to 63 s.", "r²SCAN+rVV10+SOC single point with band energies (28 atoms, 8 k-points, bands at 12 k-points): 30 s on 16 vCPUs (AMD EPYC).", "Together these used 46 vCPU-minutes."]}}